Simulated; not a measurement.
{"material": "Fm-3m Co₂MnSi(110) on Fm-3m Ag(110)", "family": "joints between two conductors", "design": {"substrate": "Ag", "film": "Co2MnSi", "fit": 1}, "method": "One abrupt interface between two stoichiometric slabs in vacuum, at 0 K, with the film strained to the substrate. Indices are on the axes of each space group's standard setting. Each crystal was relaxed beforehand in r²SCAN+rVV10 in VASP. The learned potential PET-MAD ranked its faces and endings, and with D3 chose the arrangement, and but for magnetic metals and some other magnets set the film's thinning and inner displacements and each slab's far face, which DFT holds as they are. r²SCAN+rVV10 in our DFT code (PAW, 480 eV, dipole correction) relaxed up to 6 Å on each side of the interface, and the same atoms of each slab alone, for up to three pairs of endings. The values are those of the pair with the highest work of separation less the cost of its two cuts, which is the potential's less what the bare slabs gain in DFT.", "check_against_measurements": {"summary": "The works were compared with published values for 30 pairs. The 6 pairs of solid elements, whose values rest on estimated surface energies, were 0.27 J/m² off (root mean square), but the 24 of a metal on a carbide, nitride or boride, mostly measured as liquid drops and then raised by 28% (the median by which the solid metals' calculated surface energies exceed their liquids' measured surface tensions), were 1.3 J/m² too high on average, and their differences hardly beat predicting none (1.15 against 1.26 J/m²). The work functions of 41 faces, nearly all of elements, were 0.31 eV off, and 0.11 eV too low on average. Works between other compounds, and the distance, are unchecked. About a fifth of the library was added after this comparison: most of its magnets, ordered alloys and semimetals, every crystal of over 24 atoms, and those with Pr, Nd or a noble gas.", "properties": {"work of separation": {"bar": "missed, with an error in a change of 1.18 J/m², against a bar of 0.45 and 1.44 for predicting no change", "least_change_taken_as_resolved": "1.45 J/m²"}, "contact potential": {"bar": "missed, with an error in a change of 0.41 eV, against a bar of 0.30 and 0.82 for predicting no change", "least_change_taken_as_resolved": "0.45 eV"}}}, "warnings": ["Nothing tests how far the two crystals would react in time, or whether this interface could be grown. Other faces, endings or oxygen contents can give very different values."], "substrate": {"formula": "Ag", "space_group": "Fm-3m", "lattice_lengths_A": [4.083, 4.083, 4.083], "face": "(110)", "cells_in_the_ending": 1, "outer_planes_before_relaxing": "Ag, Ag at 1.4 Å, Ag at 2.9 Å", "bare_work_function_eV": 4.22}, "film": {"formula": "Co2MnSi", "space_group": "Fm-3m", "lattice_lengths_A": [5.573, 5.573, 5.573], "face": "(110)", "cells_in_the_ending": 1, "outer_planes_before_relaxing": "Co₂MnSi, Co₂MnSi at 2.0 Å", "on_the_relaxed_bare_face": "each element's outermost atom lies at a depth of 0.0 Å for Mn, 0.0 Å for Co and 0.2 Å for Si", "note": "The lattice lengths are the unstrained crystal's, and the bare levels the strained film's.", "bare_work_function_eV": 4.71}, "fit": "1 cell of Co₂MnSi(110) on 2 of Ag(110), with [1-10] along [001], in 23.6 Å² and 40 atoms; the film is strained by +3.6% and +3.6% in the plane and −4.0% along its normal", "values": {"work_of_separation_J_per_m2": 2.52, "shortest_distance_across_A": 2.6, "contact_potential_eV": 0.49}, "standard_errors": {}, "definitions": {"work_of_separation_J_per_m2": "The energy to part the interface into two relaxed slabs, with the film still strained.", "shortest_distance_across_A": "The shortest distance between an atom of the substrate and one of the film.", "contact_potential_eV": "The film's work function less the substrate's, on the bare faces that join."}, "search": ["the learned potential PET-MAD, with D3's dispersion, relaxed 32 placings, and has a work of separation of 2.53 J/m² for this one", "Co₂MnSi ends, before relaxing and in one cell of its face, in Co₂MnSi, Co₂MnSi at 2.0 Å", "the potential has no spin, and was given Ni in place of Co", "in the search, ferromagnetic Co₂MnSi kept its bulk's structure throughout"], "other_endings": [], "bonding": "shortest distance across 2.60 Å (Co–Ag, the film's atom first); contacts within 1.17 times their covalent radii and 0.7 Å of both atoms' shortest: Co–Ag 17.0 per nm² at 2.60–2.65 Å, Mn–Ag 8.5 per nm² at 2.75–3.05 Å, Si–Ag 4.2 per nm² at 2.84 Å", "structure": {"cell_A": [[0.0, 4.083, 0.0], [-5.774, 0.0, 0.0], [0.0, 0.0, 34.56]], "symbols": "Ag Ag Ag Ag Ag Ag Ag Ag Ag Ag Ag Ag Ag Ag Ag Ag Co Co Mn Si Co Co Mn Si Co Co Mn Si Co Co Mn Si Co Co Mn Si Co Co Mn Si", "substrate_atoms": 16, "positions_from_the_learned_potential_A": [[-1.44, 2.04, 6.5], [-2.88, 0.0, 7.83], [-1.44, 2.04, 9.33], [-2.89, 0.0, 10.75], [-1.44, 2.04, 12.19], [-2.88, 0.01, 13.63], [-1.43, 2.04, 15.09], [-2.88, 4.04, 16.45], [-4.33, 2.04, 6.5], [-5.77, 0.0, 7.83], [-4.33, 2.04, 9.33], [-5.77, 0.0, 10.75], [-4.33, 2.04, 12.19], [-5.77, 4.08, 13.62], [-4.34, 2.05, 15.09], [-5.77, 0.04, 16.46], [-1.44, 2.34, 28.06], [-4.33, 2.34, 28.06], [-2.88, 0.29, 28.06], [-5.77, 0.29, 28.06], [-4.33, 0.29, 26.17], [-1.44, 0.29, 26.17], [-5.77, 2.34, 26.17], [-2.88, 2.34, 26.17], [-1.44, 2.34, 24.27], [-4.33, 2.34, 24.27], [-2.88, 0.29, 24.27], [-5.77, 0.29, 24.27], [-4.33, 0.29, 22.38], [-1.44, 0.29, 22.38], [-5.77, 2.34, 22.38], [-2.88, 2.34, 22.38], [-1.44, 2.34, 20.49], [-4.33, 2.34, 20.49], [-2.88, 0.29, 20.49], [-5.77, 0.29, 20.49], [-4.33, 0.29, 18.6], [-1.44, 0.29, 18.6], [-5.77, 2.34, 18.6], [-2.88, 2.34, 18.6]], "relaxed_positions_A": [[-1.44, 2.04, 6.5], [-2.88, 0.0, 7.83], [-1.44, 2.04, 9.33], [-2.89, 0.0, 10.75], [-1.44, 2.05, 12.21], [-2.89, 0.01, 13.64], [-1.43, 2.05, 15.12], [-2.88, 4.03, 16.46], [-4.33, 2.04, 6.5], [-5.77, 0.0, 7.83], [-4.33, 2.04, 9.33], [-5.77, 0.0, 10.75], [-4.33, 2.05, 12.21], [-5.77, 4.08, 13.64], [-4.34, 2.05, 15.12], [-5.77, 0.07, 16.48], [-1.44, 2.35, 28.2], [-4.33, 2.35, 28.2], [-2.88, 0.3, 28.2], [-5.77, 0.3, 28.2], [-4.33, 0.3, 26.31], [-1.44, 0.3, 26.31], [-5.77, 2.35, 26.31], [-2.88, 2.35, 26.31], [-1.44, 2.35, 24.41], [-4.33, 2.35, 24.41], [-2.88, 0.3, 24.41], [-5.77, 0.3, 24.41], [-4.36, 0.3, 22.48], [-1.41, 0.3, 22.48], [-5.77, 2.34, 22.48], [-2.88, 2.34, 22.48], [-1.44, 2.34, 20.55], [-4.33, 2.34, 20.55], [-2.88, 0.3, 20.58], [-5.77, 0.3, 20.51], [-4.25, 0.31, 18.64], [-1.51, 0.31, 18.64], [-5.77, 2.32, 18.53], [-2.88, 2.34, 18.74]], "largest_force_eV_per_A": 0.059}, "run_times": ["structure search with the learned potential PET-MAD and D3 (40 atoms): 87 s on 16 vCPUs (AMD EPYC).", "r²SCAN+rVV10 relaxation of a slab in our DFT code, 3 runs (16 to 40 atoms): 34 to 393 s each on 16 vCPUs (Intel Xeon).", "r²SCAN+rVV10 single point of a slab in our DFT code, 3 runs (16 to 40 atoms): 18 to 191 s each on 16 vCPUs (AMD EPYC, Intel Xeon)."]}